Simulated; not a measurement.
{"formula": "YZn", "space_group": "Pnma", "property": "relaxed structure and formation energy", "method": {"name": "r²SCAN", "program": "dft", "known_error": "On alloys and other crystals with few anions or none in our tests, it missed measured formation enthalpies by 0.05 eV per atom and volumes by 1.5% on average. Its competing phases and elements may have used any of our builds. Put on one zero, their energies agreed within 0.13 meV per atom in nine of ten, but about one magnetic run in fifty ended in another state."}, "notes": ["A learned potential took the relaxation's first steps, and DFT finished it. No distortion of lower symmetry was looked for, except any that an order of spins or orbitals brings, so the crystal may be unstable against one.", "The hull is built from a list of measured and predicted phases of these elements, in the same method. Most of those were relaxed by a learned potential and then loosely by DFT, which in a few left the potential's cell as it was.", "In our tests the cohesive energies of 22 transition metals missed by 0.4 eV per atom on average, and a compound carries its elements' errors in proportion.", "The states at the Fermi level are averaged over about 0.1 eV.", "The formation energy is relative to hcp Y (ferromagnetic in r²SCAN, unlike the real metal; the moments lower that metal by about 40 meV per Y atom) and hcp Zn."], "caution": "Some of these results are doubtful; see the notes after them.", "values": {"formation_energy_eV_per_atom": -0.36, "energy_above_hull_meV_per_atom": 26, "cohesive_energy_eV_per_atom": 3.16, "band_gap_eV": 0.0, "states_at_fermi_level_per_eV_per_atom": 0.64, "unenhanced_sommerfeld_coefficient_mJ_per_K2_per_mol_of_atoms": 1.5, "density_g_per_cm3": 5.48, "volume_Å3_per_atom": 23.37, "magnetic_order": "ferromagnetic", "kind_of_order_is_decided_in_this_method": true, "net_moment_μB_per_formula_unit": 0.38, "dimensions_of_bonding": 3, "is_polar": false, "nearest_neighbours_Å": {"Zn–Zn": 2.79, "Y–Zn": 3.01}, "neighbours": {"Y": "7 Zn at 3.01 to 3.15 Å and 4 Y (2 at 3.62 and 2 at 3.74 Å)", "Zn": "2 Zn at 2.79 Å and 7 Y at 3.01 to 3.15 Å"}, "lowest_mixture_of_other_formulas": [{"formula": "YZn2", "space_group": "Imma", "share_of_atoms": 0.5, "formation_energy_eV_per_atom": -0.453, "structure_is_by_analogy": true}, {"formula": "Y2Zn", "space_group": "Pnma", "share_of_atoms": 0.5, "formation_energy_eV_per_atom": -0.273, "structure_is_from": "OQMD"}], "energy_above_that_mixture_meV_per_atom": 3}, "measured": ["Measured on YZn (Pm-3m): band gap 0 eV (a metal, no gap).", "Measured on YZn (Pm-3m): formation enthalpy -89.7 kJ/mol (give or take 0.023, extrapolated from higher temperatures, at 298 K, from the vapour pressure of zinc).", "Measured on YZn (Pm-3m): formation enthalpy -0.4653 eV/atom (powder, 298 K, zinc vapour pressure by dew point).", "Measured on YZn (Pm-3m): volume 22.56 Å³/atom (diffraction)."], "structure": {"cell": {"a": 6.931, "b": 4.501, "c": 5.993}, "sites": [["Y", "4c", 0.1696, 0.25, 0.1331], ["Zn", "4c", 0.0412, 0.25, 0.6292]], "relaxed_in": "r²SCAN", "before_relaxation": {"source": "a calculated one from the Open Quantum Materials Database", "space_group": "Pnma", "cell": {"a": 6.75, "b": 4.55, "c": 6.033}, "sites": [["Y", "4c", 0.1649, 0.25, 0.1324], ["Zn", "4c", 0.0474, 0.25, 0.6298]]}}, "notes_on_the_results": {"notes": ["The crystal lies 26 meV per atom above another structure of this formula, a measured one (COD 1541248) in space group Pm-3m. That structure has a formation energy of −0.386 eV per atom and 22.7 Å³ per atom, and is listed with 4 atoms in its primitive cell. On its own mesh of k-points, that structure's gap is zero in r²SCAN.", "DFT often gives a metal weak moments that the real one lacks, so this one's may not be real."]}, "run_times": {"relaxation_and_ground_state": ["The learned potential PET-MAD, first guess at the structure, which DFT may not use (8 atoms): 12 s on 4 vCPUs (AMD EPYC).", "r²SCAN single point, 9 runs (8 atoms): from 10 s (180 k-points, light settings) to 34 s (180 k-points, spin-polarised, light settings) on 4 vCPUs (AMD EPYC), summing to 3.3 min.", "r²SCAN single point, 3 runs (spin-polarised): from 12 s (16 atoms, 90 k-points, light settings) to 21 s (8 atoms, 480 k-points) on 16 vCPUs (AMD EPYC), summing to 50 s.", "r²SCAN relaxation, 2 runs (8 atoms, 192 k-points): 7 s (4 steps) and 19 s (spin-polarised, 5 steps) on 16 vCPUs (AMD EPYC).", "r²SCAN single point with band energies (8 atoms, 480 k-points, bands at 222 k-points, spin-polarised): 24 s on 16 vCPUs (AMD EPYC).", "Together these used 41 vCPU-minutes."]}}